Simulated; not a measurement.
{"formula": "C10H14N2O5", "space_group": "P1", "property": "refractive index and optical absorption", "method": {"name": "r²SCAN+rVV10 by independent particles, moved to HSE06's gap, without excitons, local fields, phonons or spin–orbit coupling", "program": "dft", "known_error": "In our tests on three crystals of molecules or rare-gas atoms the refractive index was 6 to 9% too high, partly because their relaxed cells are denser than the measured ones."}, "notes": ["Local fields, which are strong in a molecule or a molecular ion, would lower the index most along its bonds, and can halve the birefringence, though they hardly changed a carbonate's.", "The onsets rest on HSE06's gap, which is too narrow in such crystals, and leave out excitons, which lower a real edge and so take back much of that error, or reverse it. In our two tests, that gap lay 0.3 and 0.4 eV above the measured edge of absorption.", "Coordinates of k are in the reciprocal axes of the conventional cell.", "The remaining notes are on the crystal's structure and ground state.", "In a crystal of molecules, the gap in r²SCAN+rVV10 was typically 35 to 45% narrower than by G₀W₀ in our tests."], "values": {"refractive_index_at_long_wavelengths": 1.66, "electronic_permittivity": 2.75, "refractive_index_at_589_nm": 1.69, "refractive_index_at_589_nm_by_polarisation": {"at 46° from b": 1.53, "at 41° from a": 1.7, "at 31° from c": 1.82}, "birefringence_at_long_wavelengths": 0.259, "birefringence_at_589_nm": 0.295, "abbe_number": 32, "onset_of_direct_absorption_at_1_per_μm_eV": 4.45, "onset_above_band_gap_eV": 0.01, "onset_of_direct_absorption_at_10_per_μm_eV": 4.49, "direct_absorption_at_589_nm_per_μm": 0, "efficiency_of_an_ideal_solar_cell_0.5_μm_thick_by_direct_absorption_percent": 0.0}, "structure": {"cell": {"a": 5.708, "b": 9.643, "c": 10.397, "alpha": 107, "beta": 100.12, "gamma": 99.74}, "sites": [["C", "1a", 0, 0, 0], ["C", "1a", 0.0013, 0.1338, 0.227], ["C", "1a", 0.0313, 0.9668, 0.7621], ["C", "1a", 0.0809, 0.474, 0.1052], ["C", "1a", 0.1872, 0.0897, 0.3198], ["C", "1a", 0.1998, 0.5959, 0.8623], ["C", "1a", 0.2131, 0.6376, 0.1838], ["C", "1a", 0.2303, 0.4197, 0.0002], ["C", "1a", 0.2731, 0.7494, 0.4364], ["C", "1a", 0.3502, 0.563, 0.98], ["C", "1a", 0.5052, 0.2349, 0.7224], ["C", "1a", 0.5263, 0.588, 0.3491], ["C", "1a", 0.5717, 0.6807, 0.5941], ["C", "1a", 0.6418, 0.5923, 0.476], ["C", "1a", 0.6799, 0.1379, 0.7352], ["C", "1a", 0.7535, 0.1071, 0.8531], ["C", "1a", 0.7537, 0.0215, 0.1693], ["C", "1a", 0.7787, 0.075, 0.6191], ["C", "1a", 0.7932, 0.9113, 0.041], ["C", "1a", 0.8351, 0.5099, 0.4991], ["H", "1a", 0.0713, 0.4078, 0.1737], ["H", "1a", 0.0873, 0.7111, 0.1951], ["H", "1a", 0.1115, 0.3414, 0.9025], ["H", "1a", 0.1165, 0.0824, 0.4093], ["H", "1a", 0.1527, 0.9468, 0.9904], ["H", "1a", 0.214, 0.9794, 0.2657], ["H", "1a", 0.2047, 0.5121, 0.7651], ["H", "1a", 0.2844, 0.7055, 0.8604], ["H", "1a", 0.3343, 0.8168, 0.6466], ["H", "1a", 0.3409, 0.2743, 0.0775], ["H", "1a", 0.3589, 0.1825, 0.6282], ["H", "1a", 0.4269, 0.2587, 0.8125], ["H", "1a", 0.5263, 0.1711, 0.425], ["H", "1a", 0.5323, 0.5588, 0.9616], ["H", "1a", 0.5201, 0.1448, 0.2097], ["H", "1a", 0.5665, 0.5226, 0.2548], ["H", "1a", 0.5996, 0.3415, 0.7178], ["H", "1a", 0.6265, 0.8686, 0.9586], ["H", "1a", 0.6827, 0.1471, 0.9441], ["H", "1a", 0.7059, 0.9681, 0.2437], ["H", "1a", 0.7725, 0.4216, 0.5399], ["H", "1a", 0.8492, 0.8164, 0.0627], ["H", "1a", 0.8845, 0.4591, 0.4024], ["H", "1a", 0.8681, 0.6263, 0.8117], ["H", "1a", 0.8953, 0.4674, 0.0519], ["H", "1a", 0.9985, 0.5849, 0.5747], ["H", "1a", 0.9816, 0.2451, 0.2817], ["H", "1a", 1.0093, 0.936, 0.5578], ["O", "1a", 0.0815, 0.143, 0.1051], ["O", "1a", 0.1082, 0.8151, 0.4217], ["O", "1a", 0.1912, 0.8972, 0.7737], ["O", "1a", 0.3841, 0.6791, 0.1111], ["O", "1a", 0.4114, 0.1998, 0.3609], ["O", "1a", 0.4191, 0.3561, 0.051], ["O", "1a", 0.5688, 0.0911, 0.1265], ["O", "1a", 0.6555, 0.694, 0.7162], ["O", "1a", 0.726, 0.0899, 0.5039], ["O", "1a", 0.9574, 0.5893, 0.8786], ["N", "1a", 0.346, 0.6621, 0.3273], ["N", "1a", 0.396, 0.757, 0.5646], ["N", "1a", 0.9261, 0.0264, 0.8685], ["N", "1a", 0.9445, 0.9901, 0.6408]], "relaxed_in": "r²SCAN+rVV10", "starting_structure": "a measured one from the Crystallography Open Database"}, "ground_state": {"method": "r²SCAN+rVV10", "program": "dft", "energy_above_hull_meV_per_atom": 185, "magnetic_order": "none"}, "notes_on_the_results": {"notes": ["Every transition is moved up by 0.90 eV, which makes the least direct gap 4.45 eV, as in HSE06. That is also its band gap, to within 0.02 eV.", "The transition across r²SCAN+rVV10's least direct gap, at the zone-boundary point k = (0, 0.5, −0.5), is weak: its Kane energy 2|p|²/m is 0.59 eV, as a mean over polarisations. The first transition at that point whose mean Kane energy is 1 eV or more lies 1.51 eV higher. But absorption is strong just above that gap, so the transition across the least direct gap doesn't describe the edge.", "Some polarisation reaches 1 per μm at 4.45 eV, and at 4.92 eV all of them do, a spread of 0.48 eV. The first polarisation lies at 25° from c and the last at 27° from b, 87° apart.", "Up to 11 eV, the mean ε₂, smoothed by 0.1 eV, has peaks of 2.2 at 4.9 eV, 2.1 at 6.0 eV, 2.2 at 7.6 eV and 1.2 at 9.1 eV.", "The remaining notes are on the crystal's structure and ground state.", "Its volume ends 6% smaller than in the measured structure from which it began. The calculation leaves out thermal and zero-point expansion."]}, "run_times": {"this_property": ["HSE06 single point with band energies (62 atoms, 12 k-points, bands at 4 k-points): 27 s on 16 vCPUs (AMD EPYC).", "r²SCAN+rVV10 single point with independent-particle optics (62 atoms, 40 k-points, 20-point k-mesh for the optics, 231 bands, k·p interpolation between the k-points): 39 s on 16 vCPUs (AMD EPYC).", "r²SCAN+rVV10 single point with independent-particle optics (62 atoms, 40 k-points, 1 k-point for the optics, 89 empty bands): 96 s on 16 vCPUs (Intel Xeon).", "Together these used 43 vCPU-minutes."]}}